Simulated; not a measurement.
{"formula": "Sr2PdAu3Al4", "space_group": "P-4m2", "property": "electron–phonon coupling and superconductivity", "method": {"name": "Harmonic phonons and their coupling to the electrons by linear response in r²SCAN, without spin–orbit coupling, and then the isotropic Eliashberg equations, with an assumed μ* of 0.13, the conventional value (arXiv:cond-mat/9604124), which we take at the phonons' root mean square energy", "program": "dft", "known_error": "In our tests on 39 superconductors it gave 0.3 to 5.5 times the measured transition temperature, and typically 1.3 times, on 20 its λ was typically 1.5 times the value inferred from experiment, and a few metals that hardly superconduct, or don't, got transitions of up to 12 K."}, "notes": ["The mesh of phonons stands for a supercell 13 Å wide. The electrons' smearing of 0.4 eV, with which the phonons were calculated, can hide a weak charge-density wave. For the sums over the Fermi surface, the phonons and their coupling were interpolated onto a much denser mesh.", "Spin fluctuations are left out, and if they are strong here they would lower the transition, or remove it. Spin–orbit coupling is left out, which may matter with Au.", "Our own script gets the gap at 0 K, which is Δ and not 2Δ, from the isotropic transition by Mitrović's fit, the coherence length from that gap, and the penetration depth from λ and the plasma energy, as means over directions for a crystal without defects."], "caution": "Some of these results are doubtful; see the notes after them.", "values": {"electron_phonon_coupling_lambda": 0.48, "lambda_by_the_element_that_moves": {"Sr": 0.06, "Pd": 0.06, "Au": 0.23, "Al": 0.13}, "three_lowest_branches_share_of_lambda_percent": 34, "most_strongly_coupled_share_of_the_zone_that_gives_half_of_lambda_percent": 45, "superconducting_temperature_K": 0.54, "superconducting_temperature_at_other_mu_star_K": {"0.10": 0.98, "0.16": 0.27}, "superconducting_temperature_anisotropic_K": 0.57, "superconducting_temperature_by_mcmillans_formula_K": 0.69, "superconducting_temperature_by_allen_and_dynes_formula_K": 0.71, "superconducting_gap_meV": 0.083, "london_penetration_depth_nm": 50, "coherence_length_nm": 1100, "sommerfeld_coefficient_with_phonon_enhancement_mJ_per_K2_per_mol_of_formula_units": 15, "states_of_both_spins_at_fermi_level_per_eV_per_atom": 0.43, "plasma_energy_eV": 4.8, "root_mean_square_fermi_speed_1e6_m_per_s": 0.65, "coupling_weighted_logarithmic_mean_phonon_energy_meV": 10, "coupling_weighted_root_mean_square_phonon_energy_meV": 17, "lambda_times_mean_square_phonon_energy_meV2": 140, "phonon_energy_below_which_half_of_lambda_lies_meV": 8.9, "highest_phonon_energy_meV": 36}, "structure": {"cell": {"a": 4.484, "c": 10.405}, "sites": [["Sr", "2g", 0, 0.5, 0.2461], ["Pd", "1a", 0, 0, 0], ["Au", "1b", 0.5, 0.5, 0], ["Au", "2g", 0, 0.5, 0.632], ["Al", "1c", 0.5, 0.5, 0.5], ["Al", "1d", 0, 0, 0.5], ["Al", "2g", 0, 0.5, 0.8826]], "relaxed_in": "r²SCAN", "starting_structure": "a calculated one from the Alexandria database"}, "ground_state": {"method": "r²SCAN", "program": "dft", "energy_above_hull_meV_per_atom": 16, "magnetic_order": "none"}, "notes_on_the_results": {"notes": ["The anisotropic transition temperature is from equations that let the gap vary over the Fermi surface, and follow the density of states away from the Fermi level. At a quarter of that temperature, the middle 90% of the states at the Fermi level have gaps of 0.068 to 0.104 meV, a spread of 42% of their mean. With a transition under 1 K, that spread is unsure, and isn't among the values.", "With an eighth of the points on the mesh for the Fermi surface, λ comes out within 1%, and the transition within 0.1 K. The full mesh's density of states is within 3% of the converged one. The phonons' own mesh wasn't refined. At q = (0, 0, 0.5), q = (0.5, 0, 0.5) and q = (0.5, 0.5, 0.5) in the reciprocal axes of the cell that is given, where a distortion would double the primitive cell, the phonons are merely interpolated, so an instability there could be missed."]}, "run_times": {"this_property": ["r²SCAN single point, 2 runs (10 atoms): 10 s (75 k-points) and 27 s (432 k-points) on 4 vCPUs (Intel Xeon).", "r²SCAN relaxation (10 atoms, 196 k-points, 2 steps): 7 s on 16 vCPUs (Intel Xeon).", "r²SCAN DFPT electron–phonon coupling with its ground state, Boltzmann resistivity and Eliashberg equations (10 atoms, 216 k-points, 8-point q-mesh, 4,096-point fine k- and q-mesh): 42 min on 60 vCPUs (Intel Xeon).", "Together these used 42 vCPU-hours."]}}